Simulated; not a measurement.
{"guest": "Ga", "face": "CoSi(100)", "about": "Ga in place of Si, from the face inwards. That bears on whether it gathers at the face of a growing film of CoSi, or is buried in it. The face was cut from the crystal with a = 4.42 Å, with Co and Si outermost. In r²SCAN+rVV10 a thinner clean slab has a lower magnetic state, which isn't used.", "method": "Plane-wave PAW DFT in VASP 6.6.1, with its usual datasets at 450 eV. rev-vdW-DF2 made the structures, from the proposals of the learned potential PET-MAD. RPBE, BEEF-vdW and r²SCAN+rVV10 are single points on those, with all lengths scaled to each one's own lattice. The face is an ideal one, in a small cell with no other defect, and energies are electronic unless they say otherwise. The slab is Co40Si40, 9.7 Å thick with its lowest 24 atoms held, in a cell of 0.78 nm² by 23.3 Å. Its k-mesh is 3×3 for structures and 4×4 shifted for energies, which are extrapolated from a Gaussian smearing of 0.2 eV, and have a dipole correction. The slab's runs have no spin, and each state was tested for a magnet from one start in rev-vdW-DF2. Against rev-vdW-DF2's, lengths are +0.9% in RPBE, +0.3% in BEEF-vdW, -0.9% in r²SCAN+rVV10. The guest is counted from GaH3 less 3/2 H2, in the gas, and the atom that it replaces from solid Si, which needn't be in equilibrium with this compound.", "search": "One Si atom was replaced in each of 4 of its planes. At each site, PET-MAD relaxed 32 starts up to 1.5 Å off the site, and DFT the lowest one or two that stayed within 2.4 Å of it and left the other atoms on theirs. Any structure in which whole planes of the film had slid was set aside, even if lower, since these values are for the unfaulted film. The guest may be lower between the atoms, on top of the face, or where a neighbour has filled the site, none of which is sought here, and nor is any barrier.", "known_errors": ["Our check against measurements, mostly quoted ones, had only lone atoms in pure metals, with no halogen and only two on a lattice site. It added the interstitials' zero-point energies. For the deepest H's energy against the enthalpy of solution in the bulk, in 14 cases (H), rev-vdW-DF2 was off by a mean 0.11 eV (24% of their mean size), and by 21% in the changes between them, which met our mark. The first figure is 42% in RPBE, 52% in BEEF-vdW and 23% in r²SCAN+rVV10. For the face's state against the deepest, beside the enthalpy of segregation, in 15 cases (C, S, Si and H), rev-vdW-DF2 was off by a mean 0.29 eV (23% of their mean size), and by 56% in the changes between them, which missed our mark. The first figure is 25% in RPBE, 25% in BEEF-vdW and 30% in r²SCAN+rVV10. Those on a lattice site were off by 0.70 eV (50%) and 0.75 eV (79%), against measurements that we had marked beforehand as weak.", "In random samples, the differences between a case's states and tops moved by a mean 0.01 eV (1% of their mean size) and at most 0.10 eV, in 174 cases, with two more k-points each way in rev-vdW-DF2. Lone atoms' formation energies then moved by a mean 0.01 eV (1% of their mean size) and at most 0.14 eV, in 171 cases. The Bader charges' grid wasn't tested.", "Our DFT code, a second code with its own datasets, differed on the energies between states and tops by a mean 0.02 eV (1% of their mean size) and at most 0.14 eV, in 122 cases, and in r²SCAN+rVV10 by a mean 0.02 eV (1% of their mean size) and at most 0.15 eV, in 122 cases. It didn't repeat the formation energies.", "On lattice sites, a larger slab moved those differences in rev-vdW-DF2 by a mean 0.11 eV (13% of their mean size) and at most 0.53 eV, in 18 cases, and the formation energies by a mean 0.09 eV (5% of their mean size) and at most 0.59 eV, in 20 cases.", "Between the atoms, a larger slab moved those differences in rev-vdW-DF2 by a mean 0.08 eV (4% of their mean size) and at most 0.37 eV, in 9 cases, and the formation energies by a mean 0.05 eV (4% of their mean size) and at most 0.20 eV, in 9 cases.", "With three times the starts, on the same potential, 1 of 119 states and 1 of 15 tops were new or over 0.05 eV lower."], "sites": [{"site_under_the_outermost_atoms_Å": 0.0, "the_guest_lies": "in the site", "formation_energy_eV": {"rev-vdW-DF2": -1.18, "RPBE": -0.83, "BEEF-vdW": -1.08, "r²SCAN+rVV10": -1.15, "range": "0.35 eV, 33% of their mean size", "signs": "agree"}, "energy_over_that_at_4.4_Å_eV": {"rev-vdW-DF2": -0.43, "RPBE": -0.47, "BEEF-vdW": -0.53, "r²SCAN+rVV10": -0.37, "range": "0.16 eV, 36% of their mean size", "signs": "agree"}, "in_rev-vdW-DF2": {"move_off_the_site_Å": 0.21, "height_over_the_clean_face's_outermost_atoms_Å": 0.21, "nearest_neighbours_Å": {"Co": [2.42, 2.42, 2.43, 2.56, 2.57], "Si": [2.7, 2.78, 2.81]}, "bader_charge_e": 0.25, "largest_move_of_a_film_atom_Å": 0.08, "it_and_its_neighbours_Å": "Ga 0.00 0.00 0.21; Co -0.80 2.27 -0.05; Co -2.18 -0.03 -0.86; Co -0.80 -2.28 -0.06; Co 2.31 -0.02 -0.88; Co 0.12 -0.95 -2.17; Si 1.43 2.13 -0.64; Si -0.75 1.29 -2.13; Si 1.43 -2.25 -0.66"}}, {"site_under_the_outermost_atoms_Å": 0.6, "the_guest_lies": "in the site", "formation_energy_eV": {"rev-vdW-DF2": -1.02, "RPBE": -0.65, "BEEF-vdW": -0.87, "r²SCAN+rVV10": -1.01, "range": "0.37 eV, 42% of their mean size", "signs": "agree"}, "energy_over_that_at_4.4_Å_eV": {"rev-vdW-DF2": -0.26, "RPBE": -0.29, "BEEF-vdW": -0.32, "r²SCAN+rVV10": -0.23, "range": "0.09 eV, 33% of their mean size", "signs": "agree"}, "in_rev-vdW-DF2": {"move_off_the_site_Å": 0.25, "height_over_the_clean_face's_outermost_atoms_Å": -0.41, "nearest_neighbours_Å": {"Co": [2.32, 2.36, 2.42, 2.45, 2.59, 2.82], "Si": [2.66, 2.73]}, "bader_charge_e": 0.35, "largest_move_of_a_film_atom_Å": 0.14, "it_and_its_neighbours_Å": "Ga 0.00 0.00 -0.41; Co 2.28 0.04 -0.01; Co -2.33 0.04 -0.04; Co 0.81 -2.23 -0.85; Co 0.80 2.27 -0.86; Co -1.38 1.32 -2.16; Si -1.48 -2.17 -0.01; Si -1.48 2.25 -0.01; Co -0.11 -0.93 -3.07"}}, {"site_under_the_outermost_atoms_Å": 3.0, "the_guest_lies": "in the site", "formation_energy_eV": {"rev-vdW-DF2": -0.74, "RPBE": -0.36, "BEEF-vdW": -0.55, "r²SCAN+rVV10": -0.77, "range": "0.41 eV, 68% of their mean size", "signs": "agree"}, "energy_over_that_at_4.4_Å_eV": {"rev-vdW-DF2": 0.01, "RPBE": 0.0, "BEEF-vdW": 0.0, "r²SCAN+rVV10": 0.01, "range": "0.01 eV, of values near zero", "signs": "too near zero to tell"}, "in_rev-vdW-DF2": {"move_off_the_site_Å": 0.03, "height_over_the_clean_face's_outermost_atoms_Å": -2.96, "nearest_neighbours_Å": {"Co": [2.37, 2.38, 2.39, 2.4, 2.47, 2.48, 2.5], "Si": [2.71, 2.73, 2.74, 2.75, 2.75, 2.81]}, "bader_charge_e": 0.37, "largest_move_of_a_film_atom_Å": 0.11, "it_and_its_neighbours_Å": "Ga 0.00 0.00 -2.96; Co -2.21 -0.02 -2.12; Co -0.01 0.93 -0.77; Co 1.37 -1.36 -4.37; Co -0.91 2.22 -3.03; Co 2.33 -0.03 -2.13; Co -0.91 -2.30 -3.05; Co 0.07 0.90 -5.29; Si 1.39 -2.19 -2.18; Si 1.37 2.21 -2.15; Si -2.20 0.83 -4.37; Si -0.80 -1.38 -5.19; Si 2.21 0.82 -4.38; Si -0.84 -1.33 -0.63"}}, {"site_under_the_outermost_atoms_Å": 4.4, "the_guest_lies": "in the site", "formation_energy_eV": {"rev-vdW-DF2": -0.76, "RPBE": -0.36, "BEEF-vdW": -0.55, "r²SCAN+rVV10": -0.78, "range": "0.42 eV, 69% of their mean size", "signs": "agree"}, "in_rev-vdW-DF2": {"move_off_the_site_Å": 0.01, "height_over_the_clean_face's_outermost_atoms_Å": -4.38, "nearest_neighbours_Å": {"Co": [2.38, 2.38, 2.39, 2.39, 2.46, 2.48, 2.48], "Si": [2.72, 2.73, 2.73, 2.74, 2.75, 2.75]}, "bader_charge_e": 0.37, "largest_move_of_a_film_atom_Å": 0.08, "it_and_its_neighbours_Å": "Ga 0.00 0.00 -4.38; Co 1.36 1.37 -3.00; Co -2.21 0.05 -5.27; Co 0.06 -0.90 -6.59; Co -0.90 -2.21 -4.33; Co 0.08 -0.87 -2.08; Co -0.89 2.31 -4.32; Co 2.32 0.06 -5.27; Si 1.38 -2.20 -5.19; Si 1.39 2.20 -5.18; Si -2.19 -0.83 -2.98; Si -0.83 1.38 -6.60; Si -0.80 1.40 -2.16; Si 2.21 -0.81 -2.96"}}], "doubts": ["Some of these results are doubtful; see the notes after them."], "notes_on_the_results": {"doubts": ["The clean slab may be a magnet, as its test with spin gave no usable energy."]}, "run_times": ["rev-vdW-DF2 single points on a crystal at several volumes in VASP, 2 runs (2 to 8 atoms): 395 to 525 s each on 16 vCPUs (AMD EPYC).", "RPBE single points on a crystal at several volumes in VASP, 2 runs (2 to 8 atoms): 23 to 93 s each on 16 vCPUs (AMD EPYC).", "BEEF-vdW single points on a crystal at several volumes in VASP, 2 runs (2 to 8 atoms): 395 to 598 s each on 16 vCPUs (AMD EPYC).", "r²SCAN+rVV10 single points on a crystal at several volumes in VASP, 2 runs (2 to 8 atoms): 354 to 367 s each on 16 vCPUs (AMD EPYC).", "a search with the learned potential PET-MAD, 5 runs (80 atoms): 51 to 114 s each on 16 vCPUs (AMD EPYC, Intel Xeon).", "rev-vdW-DF2 relaxation of a slab in VASP, with the learned potential PET-MAD choosing the steps, 6 runs (80 atoms): 648 to 1,248 s each on 16 vCPUs (AMD EPYC, Intel Xeon).", "rev-vdW-DF2 single point on a slab in VASP, with Bader's charges by critic2, 5 runs (80 atoms): 558 to 1,071 s each on 16 vCPUs (AMD EPYC, Intel Xeon).", "RPBE, BEEF-vdW and r²SCAN+rVV10 single points on a slab in VASP, 5 runs (80 atoms): 3,611 to 5,992 s each on 16 vCPUs (AMD EPYC).", "rev-vdW-DF2 test for spin in VASP, 5 runs (80 atoms): 6,785 to 12,721 s each on 16 vCPUs (AMD EPYC, Intel Xeon).", "rev-vdW-DF2 relaxation of a molecule, and its single points in four functionals, in VASP, 2 runs (2 to 4 atoms): 132 to 321 s each on 16 vCPUs (AMD EPYC)."]}